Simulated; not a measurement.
{"formula": "Tl3Dy2AcTe6", "space_group": "C2/m", "property": "effective masses", "method": {"name": "r²SCAN+rVV10 without spin–orbit coupling or phonons, as the bare bands' conductivity masses, averaged over each edge's carriers at 300 K", "program": "Our DFT code and BoltzTraP2 26.3.1", "known_error": "We have no test with 4f electrons in the core, and in our tests against HSE06 with spin–orbit coupling, r²SCAN's mean masses were 8% off for the electrons of 12 semiconductors and 13% off for the holes of nine, which were mostly too light."}, "notes": ["A carrier's mass is the harmonic mean over directions.", "The distance to the next band is the least at one k-point, among the states within 0.1 eV of the edge.", "Spin–orbit coupling on its heavy atoms can change the masses markedly.", "Real 4f levels, which are left out, can lie within the gap, and then take the place of a band edge.", "Coordinates of k are in the reciprocal axes of the conventional cell.", "The remaining notes are on the crystal's structure and ground state.", "Dy is calculated as trivalent, with its 4f electrons held in the core, so their moment and levels are left out. Its PAW file is pslibrary's, regenerated with an added f projector that was set by agreement with VASP.", "Without spin–orbit coupling, a narrow gap in r²SCAN+rVV10 of a compound of Sb, Te, Hg or Tl can be too wide as well as too narrow.", "With spin–orbit coupling a gap in r²SCAN+rVV10 is usually too narrow, so it needn't be nearer the real one than the gap without.", "The ground state's values with spin–orbit coupling are our DFT code's without it, plus the changes that VASP finds in r²SCAN, since our DFT code can't add it with our PAW files that hold 4f electrons in the core."], "caution": "The crystal's structure or ground state is in some doubt; see the notes after the results.", "structure": {"cell": {"a": 7.856, "b": 13.578, "c": 8.473, "beta": 107.97}, "sites": [["Tl", "2a", 0, 0, 0], ["Tl", "4g", 0, 0.3398, 0], ["Dy", "4h", 0, 0.1675, 0.5], ["Ac", "2d", 0, 0.5, 0.5], ["Te", "4i", 0.2186, 0, 0.7163], ["Te", "8j", 0.251, 0.3234, 0.7225]], "relaxed_in": "r²SCAN+rVV10", "starting_structure": "a calculated one from the Alexandria database"}, "values": {"electron_mass_mₑ": 0.62, "electron_masses_by_direction_mₑ": {"at 4° from a": 0.35, "along b": 0.68, "at 4° from the normal to the ab plane": 1.9}, "electron_density_of_states_mass_mₑ": 1.7, "effective_density_of_conduction_states_at_300_K_per_cm3": 5.7e+19, "conduction_bottom_at": "zone-boundary point k = (0.5, 0.5, −0.5)", "distance_to_the_next_conduction_band_eV": 0.04, "hole_mass_mₑ": 0.25, "hole_masses_by_direction_mₑ": {"at 6° from the normal to the ab plane": 0.19, "along b": 0.28, "at 6° from a": 0.29}, "hole_density_of_states_mass_mₑ": 0.24, "effective_density_of_valence_states_at_300_K_per_cm3": 2.9e+18, "valence_top_at": "zone-boundary point k = (0, 0, 0.5)", "distance_to_the_next_valence_band_eV": 0.88}, "ground_state": {"method": "r²SCAN+rVV10", "program": "our DFT code", "energy_above_hull_meV_per_atom": 18, "magnetic_order_without_4f_moments": "none"}, "notes_on_the_results": {"notes": ["The remaining notes are on the crystal's structure and ground state.", "The ground state's band edges weren't searched for again with spin–orbit coupling, so its gap with that may be too wide."]}, "run_times": {"this_property": ["Our DFT code, r²SCAN+rVV10 single point with band energies, 6 runs (12 atoms, 3×3×3 k-mesh): from 25 s (bands at 46 k-points) to 2.0 min (bands at 320 k-points) on 16 vCPUs, summing to 7.3 min.", "BoltzTraP2, band interpolation and Boltzmann transport (12 atoms, 4 bands, 750 irreducible k-points): 23 s on 4 vCPUs (Intel Xeon).", "Together these used 2.0 vCPU-hours."]}}